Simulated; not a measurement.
{"formula": "TmAu2", "space_group": "I4/mmm", "property": "relaxed structure and ground state", "method": {"name": "PBE", "program": "VASP 6.6.1", "in_general": "The crystal is relaxed with density functional theory in VASP, a plane-wave PAW code, using PBE, a GGA functional, with spin. DFT starts from a learned potential's guess (PET-MAD or PET-OMat) where that lies near the starting structure, and from the starting structure too where the guess goes far. A few collinear magnetic orders are tried wherever a moment survives, and the relaxation keeps the starting symmetry unless such an order lowers it. All this is at 0 K, for perfectly ordered crystals, without zero-point energy, spin–orbit coupling, a Hubbard U or long-range dispersion forces. VASP gives the energies, forces and stresses, and our own optimiser moves the atoms and the cell, with the stress corrected for the finite cutoff.", "caveats": ["Holding 4f in the core can leave false steps in formation energy against La and Lu, which keep it in the valence. We haven't measured them in PBE. A frozen 4f shell overstates the lanthanides' contraction. In our r²SCAN tests against measured cells, insulators' volumes were typically 2% too large with Pr or Nd and 1 to 2% too small with Dy to Tm, against 0.5% too large with Y, La or Lu.", "Our PAW files hold the 4f electrons of Tm in the core, as those of a trivalent ion, so its 4f moments and levels are left out unless a method treats that shell by name."]}, "notes": ["Tm is calculated as trivalent, with its 4f electrons held in the core, so their moment and levels are left out.", "Holding 4f in the core can leave false steps in formation energy against La and Lu, which keep it in the valence. We haven't measured them in PBE. A frozen 4f shell overstates the lanthanides' contraction. In our r²SCAN tests against measured cells, insulators' volumes were typically 2% too large with Pr or Nd and 1 to 2% too small with Dy to Tm, against 0.5% too large with Y, La or Lu."], "values": {"volume_Å3_per_atom": 20.54, "density_g_per_cm3": 15.17, "formation_energy_eV_per_atom": -0.898, "band_gap_eV": 0.0, "magnetic_order_without_4f_moments": "none"}, "structure": {"cell": {"a": 3.702, "c": 8.994}, "sites": [["Tm", "2a", 0, 0, 0], ["Au", "4e", 0, 0, 0.3357]], "relaxed_in": "PBE", "starting_structure": "a measured one from the Crystallography Open Database", "before_relaxation": {"space_group": "I4/mmm", "cell": {"a": 3.644, "c": 8.896}, "sites": [["Tm", "2a", 0, 0, 0], ["Au", "4e", 0, 0, 0.333]]}}, "measured": ["Measured at an unlisted temperature: a = 3.644 Å and c = 8.896 Å (Atoji, The Journal of Chemical Physics, 1970; COD 1510472). The relaxed volume is 4.3% larger. In the measured cell, the relaxed fractional coordinates put every atom within 0.03 Å of its measured place."], "notes_on_the_results": {"notes": ["Relaxed TmAu₂: space group I4/mmm, 3 atoms in the primitive cell, 20.54 Å³ per atom, 15.17 g/cm³", "Neighbours: Tm has 10 Au (8 at 3.01 and 2 at 3.02 Å). Au has 5 Au (1 at 2.95 and 4 at 3.04 Å) and 5 Tm (4 at 3.01 and 1 at 3.02 Å). The shortest Tm–Tm distance is 3.70 Å.", "Formation energy: −0.898 eV per atom, from hcp Tm (space group P6_3/mmc) and fcc Au (space group Fm-3m).", "Magnetism: no moments. No lower state came from starting with parallel spins. Tm's 4f moment is left out, since its 4f electrons are held in the core.", "Band gap (PBE): none, so it is a metal. The density of states at the Fermi level, averaged over about 0.1 eV, is 0.34 per eV per atom."]}, "run_times": {"this_calculation": ["VASP, PBE single point, 3 runs (3 atoms, light settings): from 9 s (400 k-points) to 19 s (400 k-points, spin-polarised) on 16 vCPUs (Intel Xeon), summing to 40 s.", "The learned potential PET-OMat, finite-difference Hessian to precondition DFT's relaxation, 2 runs (3 atoms): 7 s each on 4 vCPUs (AMD EPYC).", "VASP, PBE relaxation, 2 runs (3 atoms, 2 steps): 30 s (400 k-points) and 50 s (1,728 k-points) on 16 vCPUs.", "VASP, PBE single point with band energies (3 atoms, 864 k-points, bands at 153 k-points): 29 s on 16 vCPUs (AMD EPYC).", "Together these used 41 vCPU-minutes."]}}